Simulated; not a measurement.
{"material": "amorphous Ge₃₅Se₆₅", "family": "infrared chalcogenide glasses", "design": {"base": "Ge", "second": "Se", "second_percent": 65, "third": null, "third_percent": 0, "fourth": null, "fourth_percent": 0}, "nominal_atomic_percent": {"Ge": 35.0, "Se": 65.0}, "method": "One cell of this glass, which learned potentials quenched from the melt and DFT then relaxed. One cell's values scatter about the glass's. The melts were cooled under a load, which was chosen to bring six trial glasses near their measured densities. So fast a quench leaves more disorder than a real glass has, and the composition may really crystallise or unmix. VASP then calculated the cells in r²SCAN+rVV10 at one k-point, without spin. A cell counts as relaxed if no force is over 0.15 eV/Å. A learned potential proposes how the ions follow a strain or a field, and directions in which it slides are pinned. That can leave one cell's modulus a fifth too high. The moduli are Voigt's averages, an upper bound. Neighbours are counted within 0.4 Å of the sum of their covalent radii but not across four-membered rings, and their means are over the atoms. The mean bond length averages each kind of bond's median. The formation energy is from the elements' crystals and molecules, whose runs had their own cutoff and k-meshes, with no correction. The electrons' responses are plain r²SCAN's. The spectrum is of independent electrons on a finer mesh, with the empty bands raised by HSE06's shift. Tauc's line is fitted where α is 100,000 to 400,000 per cm. The index is at 1550 nm, from that spectrum alone. The index leaves out the defects' absorption, below the Tauc gap or under 0.25 eV in r²SCAN. A nearly gapless cell's index can be a fifth from the others'.", "check_against_measurements": {"summary": "Against measurements on chalcogenide films and glasses, this method's mean error, and its root-mean-square error in a change, were: density 3% low and 4% (32 cases, and 1 with no value); Young's modulus 14% low and 20% (32 cases); index 7% high and 11% (18 cases); dielectric constant κ 4% high and 24% (8 cases, and 2 with no value); Tauc gap 22% low and 29% (27 cases). Over amorphous materials of all sorts, they were 1% high and 2% for 50 bond lengths, and 1% high and 13% for 53 coordination numbers. Between like materials the Tauc gap did no better than predicting no change. There were too few cases to judge dielectric constant κ. No formation energy or thermal conductivity was compared.", "properties": {"density": {"bar": "met", "least_change_taken_as_resolved": "10%"}, "Young's modulus": {"bar": "missed, with an error in a change of 20%, against a bar of 13% and 44% for predicting no change", "least_change_taken_as_resolved": "22%"}, "refractive index": {"bar": "missed, with an error in a change of 11%, against a bar of 3.5% and 22% for predicting no change", "least_change_taken_as_resolved": "13%"}, "mean bond length": {"bar": "missed, with an error in a change of 2.7% among films, against a bar of 2% and 22% for predicting no change", "least_change_taken_as_resolved": "4%"}, "mean coordination number": {"bar": "missed, with an error in a change of 13% (15% among films), against a bar of 10% and 69% for predicting no change", "least_change_taken_as_resolved": "17%"}}, "failed": {"Tauc gap, between like materials": "an error in a change of 29%, against a bar of 9% and 24% for predicting no change"}}, "atoms_in_the_cell": {"Ge": 35, "Se": 65}, "density_g_per_cm3": 4.111, "youngs_modulus_gpa": 14.265, "mean_coordination": 2.68, "mean_bond_length_angstrom": 2.385, "formation_energy_ev_per_atom": -0.19, "bulk_modulus_gpa": 10.691, "shear_modulus_gpa": 5.583, "failures": [], "structure_from_the_learned_potential": {"cubic_cell_side_angstrom": 14.585, "positions_angstrom": {"Ge": [[6.57, 11.226, 10.106], [14.069, 14.042, 13.719], [8.84, 0.036, 0.431], [3.344, 4.936, 9.091], [4.683, 13.116, 0.117], [5.121, 0.285, 6.392], [11.426, 9.125, 11.844], [11.541, 6.381, 14.138], [6.803, 0.148, 9.145], [7.67, 6.049, 3.027], [4.243, 5.759, 2.828], [5.77, 3.525, 14.163], [9.274, 5.827, 6.422], [7.999, 11.991, 1.849], [6.772, 3.588, 8.273], [0.466, 8.647, 4.978], [7.416, 8.971, 7.276], [12.873, 12.573, 11.271], [6.993, 6.651, 10.087], [9.844, 9.298, 0.501], [6.126, 0.428, 2.862], [7.941, 2.219, 12.267], [10.346, 3.664, 4.332], [12.837, 0.989, 4.829], [13.822, 11.014, 6.517], [14.458, 4.818, 8.863], [4.055, 10.859, 12.777], [2.699, 7.67, 11.519], [5.369, 11.853, 6.866], [2.2, 5.523, 5.695], [12.879, 13.599, 7.938], [11.896, 7.795, 3.329], [3.251, 6.112, 14.031], [14.056, 0.572, 1.987], [12.057, 5.772, 10.66]], "Se": [[14.366, 7.54, 3.056], [4.777, 7.158, 12.542], [14.221, 2.415, 3.519], [8.065, 4.302, 4.936], [3.944, 4.425, 6.872], [13.148, 1.492, 14.581], [6.195, 10.119, 5.552], [8.236, 2.014, 9.734], [5.7, 6.763, 4.357], [4.494, 11.402, 8.988], [9.738, 10.415, 12.942], [4.123, 0.319, 1.567], [5.983, 4.26, 1.96], [7.37, 13.332, 10.906], [2.146, 9.992, 11.7], [3.445, 3.77, 13.922], [11.758, 12.202, 6.377], [5.791, 7.604, 8.179], [0.21, 12.231, 8.326], [10.546, 3.952, 1.954], [14.091, 6.835, 10.072], [6.657, 12.815, 3.621], [11.55, 13.994, 9.863], [1.236, 6.398, 12.876], [5.444, 1.865, 4.677], [6.207, 10.012, 12.078], [7.153, 12.939, 14.358], [3.475, 7.426, 1.386], [13.477, 8.693, 6.767], [5.44, 4.491, 10.235], [4.645, 1.058, 8.612], [10.363, 7.467, 10.467], [9.854, 1.059, 13.144], [0.701, 10.997, 4.662], [12.944, 8.121, 13.362], [10.472, 1.407, 4.935], [9.164, 8.12, 5.881], [2.627, 7.856, 5.612], [8.433, 10.493, 8.82], [5.908, 1.356, 13.134], [12.237, 12.537, 13.54], [7.675, 4.481, 13.062], [7.821, 9.678, 1.757], [4.165, 10.86, 0.604], [11.744, 9.761, 1.748], [8.76, 5.194, 8.679], [3.852, 13.226, 12.502], [13.027, 13.636, 3.5], [0.023, 4.961, 6.457], [12.282, 3.896, 9.191], [11.755, 4.538, 12.685], [7.932, 1.677, 1.874], [11.464, 5.217, 5.715], [7.217, 13.652, 6.97], [2.666, 7.228, 9.182], [1.054, 13.711, 0.891], [13.725, 1.047, 7.019], [12.308, 5.592, 1.74], [2.434, 4.437, 3.583], [0.39, 13.709, 11.553], [9.311, 7.052, 14.516], [3.704, 13.104, 5.737], [10.113, 13.032, 1.658], [1.607, 3.515, 9.866], [12.83, 10.367, 10.358]]}}, "structure_relaxed_by_dft": {"cubic_cell_side_angstrom": 14.582, "positions_angstrom": {"Ge": [[6.54, 11.293, 10.0], [14.118, 14.007, 13.657], [8.885, 0.104, 0.373], [3.345, 4.893, 9.331], [4.723, 13.199, 0.064], [5.126, 0.147, 6.291], [11.35, 9.191, 11.699], [11.36, 6.406, 13.996], [7.028, 0.11, 8.804], [7.931, 6.501, 3.907], [4.493, 5.615, 3.057], [5.735, 3.54, 14.477], [10.053, 5.84, 6.794], [7.993, 11.993, 1.765], [7.009, 3.703, 8.183], [0.319, 8.54, 5.02], [7.282, 8.772, 7.226], [12.881, 12.582, 11.199], [7.018, 6.398, 10.435], [9.844, 9.365, 0.367], [6.109, 0.335, 2.866], [7.723, 2.39, 12.027], [10.327, 3.711, 4.133], [12.828, 1.079, 4.726], [13.726, 11.041, 6.465], [14.477, 4.86, 8.94], [4.068, 10.953, 12.684], [2.72, 7.738, 11.715], [5.215, 11.699, 6.798], [2.239, 5.516, 5.832], [12.835, 13.706, 7.874], [11.721, 7.702, 3.174], [3.329, 6.241, 14.324], [14.165, 0.596, 1.942], [11.954, 5.832, 10.59]], "Se": [[14.224, 7.464, 3.073], [4.796, 7.289, 12.763], [14.223, 2.499, 3.414], [8.37, 4.383, 5.382], [3.901, 4.429, 7.078], [13.213, 1.465, 14.539], [5.797, 9.796, 5.596], [8.616, 1.707, 8.441], [5.648, 6.594, 4.859], [4.41, 11.389, 8.979], [9.724, 10.538, 12.815], [4.076, 0.272, 1.63], [6.177, 4.156, 2.226], [7.472, 13.389, 10.696], [2.132, 10.064, 11.675], [3.399, 3.907, 14.298], [11.706, 12.319, 6.297], [5.96, 7.202, 8.253], [0.188, 12.328, 8.194], [10.121, 4.166, 1.754], [14.096, 6.809, 10.258], [6.495, 12.633, 3.471], [11.58, 14.083, 9.852], [1.271, 6.603, 13.213], [5.519, 1.793, 4.677], [6.178, 10.036, 11.959], [7.17, 12.997, 14.294], [3.834, 7.432, 1.708], [13.313, 8.733, 6.816], [5.339, 4.333, 10.466], [4.797, 0.946, 8.498], [10.296, 7.566, 10.281], [9.746, 1.193, 13.158], [0.607, 10.883, 4.616], [12.831, 8.101, 13.207], [10.485, 1.384, 4.527], [9.02, 8.115, 5.691], [2.506, 7.878, 5.68], [8.303, 10.451, 8.627], [5.818, 1.466, 13.373], [12.27, 12.518, 13.478], [7.481, 4.563, 13.315], [7.852, 9.683, 1.677], [4.19, 10.928, 0.505], [11.787, 9.714, 1.584], [8.75, 4.911, 9.377], [3.935, 13.332, 12.428], [13.202, 13.663, 3.505], [0.039, 5.019, 6.561], [12.222, 4.029, 9.047], [11.46, 4.562, 12.548], [7.95, 1.551, 1.994], [11.903, 5.115, 5.019], [7.112, 13.322, 6.759], [2.671, 7.205, 9.403], [1.1, 13.652, 0.84], [13.568, 1.208, 6.984], [12.094, 5.528, 1.591], [2.559, 4.401, 3.749], [0.433, 13.641, 11.475], [9.172, 7.164, 14.366], [3.618, 13.025, 5.627], [10.11, 13.009, 1.598], [1.537, 3.498, 10.009], [12.816, 10.394, 10.25]]}}, "run_times": ["melt and quench on a learned NEP in LAMMPS, and an anneal on PET-MAD-S 1.6, 6 runs (100 atoms): 713 to 1,383 s each on 4 vCPUs (AMD EPYC, Intel Xeon).", "r²SCAN+rVV10 relaxation in VASP, 6 runs (100 atoms): 389 to 2,825 s each on 16 vCPUs (AMD EPYC, Intel Xeon).", "r²SCAN response to a field in VASP, 4 runs (100 atoms): 1,396 to 2,297 s each on 16 vCPUs (AMD EPYC).", "r²SCAN+rVV10 force constants in VASP, 4 runs (100 atoms): 418 to 488 s each on 16 vCPUs (AMD EPYC, Intel Xeon).", "r²SCAN+rVV10 elastic constants in VASP, 6 runs (100 atoms): 781 to 1,011 s each on 16 vCPUs (AMD EPYC, Intel Xeon).", "HSE06 levels in VASP, 4 runs (100 atoms): 139 to 210 s each on 16 vCPUs (AMD EPYC, Intel Xeon).", "r²SCAN optical spectrum in VASP, 4 runs (100 atoms): 366 to 671 s each on 16 vCPUs (AMD EPYC, Intel Xeon)."]}